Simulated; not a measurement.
{"formula": "Na6Mn2V4O15", "space_group": "P2/c", "property": "band gap", "method": {"name": "HSE06, without phonons or spin–orbit coupling", "program": "dft", "known_error": "In our tests on 44 magnetic insulators of 3d metals, HSE06 missed the measured gap, mostly an edge of absorption, by 0.7 eV on average, and was usually too wide."}, "notes": ["Excitations within a partly filled d shell can absorb light far below this gap.", "Coordinates of k are in the reciprocal axes of the conventional cell.", "The remaining notes are on the crystal's structure and ground state.", "r²SCAN+U can choose the wrong magnetic order, or give one to a crystal that really has none."], "caution": "The crystal's structure or ground state is in some doubt; see the notes after the results.", "values": {"band_gap_eV": 3.09, "gap_type": "direct", "valence_top_at": "zone-boundary point k = (0.5, 0.5, 0)", "conduction_bottom_at": "zone-boundary point k = (0.5, 0.5, 0)", "least_direct_gap_eV": 3.09, "sizes_of_the_largest_moments_within_atomic_spheres_μB": {"Mn": 4.19}}, "structure": {"cell": {"a": 7.326, "b": 5.507, "c": 17.191, "beta": 90.18}, "sites": [["Na", "2e", 0, 0.2628, 0.25], ["Na", "2f", 0.5, 0.3222, 0.25], ["Na", "4g", 0.0393, 0.2277, 0.5946], ["Na", "4g", 0.5058, 0.2316, 0.9209], ["Mn", "4g", 0.2461, 0.2447, 0.4096], ["V", "4g", 0.239, 0.2295, 0.7705], ["V", "4g", 0.241, 0.2707, 0.0533], ["O", "2e", 0, 0.7507, 0.25], ["O", "4g", 0.0594, 0.2305, 0.1162], ["O", "4g", 0.2123, 0.0763, 0.9764], ["O", "4g", 0.2419, 0.5623, 1.0163], ["O", "4g", 0.2699, 0.5709, 0.3444], ["O", "4g", 0.2768, -0.0625, 0.7977], ["O", "4g", 0.3434, 0.3169, 0.6899], ["O", "4g", 0.4516, 0.2067, 0.0905]], "relaxed_in": "r²SCAN+U (U = 1.7 eV on Mn and 1 eV on V)", "starting_structure": "a calculated one from the Materials Project"}, "ground_state": {"method": "r²SCAN+U", "program": "dft", "energy_above_hull_meV_per_atom": 7, "band_gap_eV": 2.08, "magnetic_order": "ferromagnetic", "kind_of_order_is_decided_in_this_method": false}, "notes_on_the_results": {"notes": ["Both edges belong to the majority spin.", "The valence bands are as high at the zone-boundary point k = (0, 0.5, 0), to within 0.01 eV.", "The remaining notes are on the crystal's structure and ground state.", "The crystal's relaxation moved far from the starting structure.", "The magnetic order is undecided, since the lowest states are too close to rank with confidence."]}, "run_times": {"this_property": ["HSE06 single point with band energies (54 atoms, 12 k-points, bands at 6 k-points, spin-polarised): 93 s on 32 vCPUs (AMD EPYC)."]}}